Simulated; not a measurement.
{"material": "amorphous Zr₈₇Ti₁₃ oxide", "family": "amorphous high-κ oxides", "design": {"base": "Zr", "second": "Ti", "second_percent": 13, "third": null, "third_percent": 0, "fourth": null, "fourth_percent": 0, "nitrogen": 0}, "nominal_atomic_percent": {"O": 66.67, "Ti": 4.33, "Zr": 29.0}, "method": "One cell of this glass, which learned potentials quenched from the melt and DFT then relaxed. One cell's values scatter about the glass's. Springs kept the hot anions from pairing. So fast a quench leaves more disorder than a real glass has, and the composition may really crystallise or unmix. VASP then calculated the cells in r²SCAN+rVV10 at one k-point, without spin. A cell counts as relaxed if no force is over 0.15 eV/Å. A learned potential proposes how the ions follow a strain or a field, and directions in which it slides are pinned. That can leave one cell's modulus a fifth too high. The moduli are Voigt's averages, an upper bound. Neighbours are counted within 1.32 times the cation's usual distance to its three nearest anions, and their means are over the cations. The mean bond length averages each kind of bond's median. The formation energy is from the elements' crystals and molecules, whose runs had their own cutoff and k-meshes, with no correction. The electrons' responses are plain r²SCAN's. The spectrum is of independent electrons on a finer mesh, with the empty bands raised by HSE06's shift. Tauc's line is fitted where α is 30,000 to 200,000 per cm, and no gap is given where it ends well below the cells' lowest transitions. The index is at 633 nm, from ε∞ in a finite field, with that spectrum's dispersion.", "check_against_measurements": {"summary": "Against measurements on dense films and bulk glasses of oxides and oxynitrides, this method's mean error, and its root-mean-square error in a change, were: density 1% low and 5% (45 cases); Young's modulus 18% low and 21% (29 cases); index 1% high and 3% (34 cases); dielectric constant κ 3% low and 37% (76 cases); Tauc gap 13% low and 23% (31 cases, and 1 with no value). Over amorphous materials of all sorts, they were 1% high and 2% for 50 bond lengths, and 1% high and 13% for 53 coordination numbers. No formation energy or thermal conductivity was compared.", "properties": {"density": {"bar": "met", "least_change_taken_as_resolved": "12%"}, "Young's modulus": {"bar": "missed, with an error in a change of 21% (23% among films), against a bar of 11% and 64% for predicting no change", "least_change_taken_as_resolved": "26%"}, "refractive index": {"bar": "missed, with an error in a change of 4.1% among films, against a bar of 3.5% and 19% for predicting no change", "least_change_taken_as_resolved": "7%"}, "dielectric constant κ": {"bar": "missed, with an error in a change of 37% (45% among films), against a bar of 15% and 90% for predicting no change", "least_change_taken_as_resolved": "57%"}, "Tauc gap": {"bar": "missed, with an error in a change of 23%, against a bar of 9% and 39% for predicting no change", "least_change_taken_as_resolved": "26%"}, "mean bond length": {"bar": "missed, with an error in a change of 2.7% among films, against a bar of 2% and 22% for predicting no change", "least_change_taken_as_resolved": "4%"}, "mean coordination number": {"bar": "missed, with an error in a change of 13% (15% among films), against a bar of 10% and 69% for predicting no change", "least_change_taken_as_resolved": "17%"}}}, "known_limit": "In the comparison with measurements, five of nine films with much La or Zr had a calculated κ of 1.6 to 1.8 times the measured one, though two of LaLuO₃ had a third too little. So a rise in κ that comes from adding either may not be real.", "atoms_in_the_cell": {"O": 68, "Ti": 5, "Zr": 29}, "density_g_per_cm3": 5.349, "youngs_modulus_gpa": 133.036, "mean_coordination": 6.529, "mean_bond_length_angstrom": 2.116, "formation_energy_ev_per_atom": -3.598, "bulk_modulus_gpa": 123.415, "shear_modulus_gpa": 50.379, "failures": [], "structure_from_the_learned_potential": {"cubic_cell_side_angstrom": 10.784, "positions_angstrom": {"O": [[7.656, 1.443, 4.061], [2.527, 9.573, 10.249], [7.9, 5.794, 2.37], [3.216, 4.517, 0.816], [8.962, 2.336, 7.448], [2.747, 0.783, 1.918], [1.565, 9.631, 3.628], [6.093, 2.28, 8.503], [7.245, 0.045, 1.541], [10.0, 10.59, 6.544], [8.57, 4.679, 10.562], [10.498, 1.418, 4.831], [3.455, 3.681, 5.869], [6.087, 4.931, 9.112], [7.568, 0.408, 6.463], [0.798, 3.98, 4.891], [3.639, 2.063, 7.949], [3.969, 8.423, 6.541], [3.541, 4.443, 8.758], [0.496, 1.925, 9.957], [8.975, 3.776, 5.035], [0.667, 10.205, 1.351], [10.733, 9.937, 8.634], [7.955, 9.341, 3.35], [1.401, 7.633, 8.032], [6.217, 7.444, 3.291], [5.203, 1.004, 3.123], [1.794, 10.07, 6.715], [2.179, 0.978, 4.775], [9.83, 7.88, 2.222], [1.621, 7.812, 5.346], [3.987, 9.063, 3.679], [10.466, 6.907, 10.547], [0.498, 2.739, 2.115], [5.763, 3.688, 2.376], [4.3, 0.038, 5.792], [6.208, 9.199, 5.129], [4.672, 10.317, 8.703], [9.869, 8.685, 4.848], [9.502, 10.646, 10.547], [1.888, 7.699, 1.76], [5.262, 5.904, 6.764], [0.895, 2.182, 7.324], [5.528, 6.147, 0.966], [3.08, 1.943, 10.315], [9.62, 7.288, 7.439], [9.247, 4.893, 7.984], [1.464, 5.631, 3.01], [4.844, 7.584, 9.484], [4.851, 9.293, 1.215], [4.474, 5.781, 3.98], [5.626, 2.517, 5.772], [8.629, 2.137, 9.989], [6.598, 8.181, 7.628], [0.76, 4.461, 10.137], [5.484, 1.917, 0.359], [7.09, 4.182, 6.971], [1.06, 4.71, 7.608], [2.572, 6.684, 10.076], [7.342, 10.204, 8.945], [10.01, 6.171, 4.178], [7.799, 8.195, 0.755], [8.73, 3.006, 2.04], [7.859, 6.918, 9.52], [9.764, 0.241, 2.898], [3.207, 3.046, 3.301], [10.293, 5.146, 1.48], [7.42, 6.706, 5.489]], "Ti": [[0.878, 0.824, 6.151], [5.976, 5.58, 2.528], [2.928, 9.495, 5.219], [8.822, 6.422, 0.544], [4.661, 1.341, 9.297]], "Zr": [[5.93, 10.013, 6.942], [4.385, 5.649, 10.16], [9.117, 9.727, 1.486], [3.862, 2.517, 1.375], [6.654, 8.5, 9.855], [0.127, 8.66, 6.723], [0.82, 10.741, 10.235], [3.164, 8.418, 8.735], [2.889, 9.458, 1.75], [7.72, 3.607, 8.965], [0.104, 6.167, 8.689], [7.48, 6.301, 7.488], [10.169, 4.293, 3.384], [4.966, 3.895, 7.315], [1.477, 5.819, 0.878], [0.913, 0.921, 2.982], [0.695, 7.634, 3.53], [10.42, 3.719, 6.573], [5.331, 7.265, 5.279], [8.333, 7.335, 3.76], [7.002, 1.967, 2.112], [8.916, 10.632, 4.72], [1.992, 3.117, 8.88], [2.759, 4.654, 4.304], [10.033, 3.223, 0.411], [7.599, 2.464, 5.834], [4.135, 1.748, 4.727], [5.922, 9.652, 2.889], [8.987, 0.438, 8.577]]}}, "structure_relaxed_by_dft": {"cubic_cell_side_angstrom": 10.724, "positions_angstrom": {"O": [[7.602, 1.437, 4.012], [2.569, 9.507, 10.214], [7.853, 5.754, 2.365], [3.176, 4.479, 0.801], [8.915, 2.349, 7.458], [2.766, 0.747, 1.932], [1.569, 9.564, 3.618], [6.015, 2.248, 8.429], [7.223, 0.034, 1.473], [9.941, 10.522, 6.53], [8.501, 4.679, 10.499], [10.416, 1.413, 4.81], [3.386, 3.618, 5.859], [6.067, 4.923, 9.07], [7.538, 0.437, 6.406], [0.787, 3.928, 4.86], [3.553, 1.97, 7.893], [3.956, 8.374, 6.491], [3.545, 4.351, 8.749], [0.342, 1.948, 9.773], [8.901, 3.764, 5.005], [0.724, 10.127, 1.347], [0.081, 9.938, 8.603], [7.946, 9.292, 3.315], [1.395, 7.58, 7.968], [6.195, 7.404, 3.281], [5.194, 0.998, 3.053], [1.804, 9.995, 6.638], [2.16, 0.979, 4.741], [9.786, 7.8, 2.201], [1.654, 7.719, 5.309], [4.002, 9.023, 3.617], [10.391, 6.894, 10.5], [0.525, 2.692, 2.043], [5.727, 3.665, 2.287], [4.286, 0.033, 5.743], [6.235, 9.169, 5.088], [4.684, 10.215, 8.681], [9.836, 8.623, 4.823], [9.539, 10.617, 10.508], [1.912, 7.636, 1.759], [5.177, 5.85, 6.732], [0.881, 2.187, 7.248], [5.482, 6.163, 0.977], [2.918, 1.826, 10.262], [9.538, 7.293, 7.453], [9.197, 4.897, 7.962], [1.448, 5.578, 2.994], [4.806, 7.519, 9.403], [4.909, 9.181, 1.108], [4.477, 5.733, 3.973], [5.588, 2.562, 5.679], [8.446, 2.114, 10.05], [6.514, 8.146, 7.564], [0.746, 4.439, 10.074], [5.386, 1.882, 0.304], [7.052, 4.17, 6.942], [1.072, 4.706, 7.547], [2.535, 6.63, 9.988], [7.363, 10.137, 8.906], [9.959, 6.116, 4.188], [7.722, 8.181, 0.822], [8.699, 3.013, 2.079], [7.752, 6.952, 9.533], [9.712, 0.247, 2.869], [3.195, 3.063, 3.279], [10.229, 5.118, 1.471], [7.383, 6.656, 5.494]], "Ti": [[0.868, 0.81, 6.119], [5.935, 5.543, 2.521], [2.925, 9.432, 5.154], [8.746, 6.414, 0.56], [4.59, 1.301, 9.236]], "Zr": [[5.926, 9.973, 6.9], [4.363, 5.615, 10.109], [9.118, 9.654, 1.469], [3.793, 2.494, 1.355], [6.526, 8.553, 9.909], [0.127, 8.605, 6.698], [0.924, 0.039, 10.197], [3.147, 8.365, 8.657], [2.905, 9.375, 1.705], [7.648, 3.582, 8.93], [0.111, 6.132, 8.667], [7.435, 6.299, 7.519], [10.097, 4.245, 3.354], [4.926, 3.88, 7.258], [1.465, 5.778, 0.878], [0.916, 0.902, 2.969], [0.697, 7.567, 3.525], [10.343, 3.721, 6.531], [5.331, 7.235, 5.274], [8.297, 7.289, 3.778], [6.972, 1.948, 2.047], [8.84, 10.58, 4.703], [1.942, 3.097, 8.806], [2.732, 4.657, 4.327], [9.946, 3.216, 0.399], [7.545, 2.462, 5.805], [4.111, 1.74, 4.669], [5.935, 9.579, 2.82], [9.004, 0.472, 8.597]]}}, "run_times": ["melt and quench on the learned potential PET-MAD-S 1.6 (with VASP's single points, to correct its pressure), 6 runs (99 to 102 atoms): 3,525 to 6,888 s each on 4 vCPUs (AMD EPYC, Intel Xeon).", "r²SCAN+rVV10 relaxation in VASP, 6 runs (99 to 102 atoms): 272 to 777 s each on 16 vCPUs (AMD EPYC, Intel Xeon).", "r²SCAN response to a field in VASP, 4 runs (99 to 102 atoms): 1,227 to 2,965 s each on 16 vCPUs (AMD EPYC, Intel Xeon).", "r²SCAN+rVV10 force constants in VASP, 4 runs (99 to 102 atoms): 513 to 1,031 s each on 16 vCPUs (AMD EPYC, Intel Xeon).", "r²SCAN+rVV10 elastic constants in VASP, 6 runs (99 to 102 atoms): 944 to 2,569 s each on 16 vCPUs (AMD EPYC, Intel Xeon).", "HSE06 levels in VASP, 4 runs (99 to 102 atoms): 169 to 305 s each on 16 vCPUs (AMD EPYC, Intel Xeon).", "r²SCAN optical spectrum in VASP, 4 runs (99 to 102 atoms): 554 to 876 s each on 16 vCPUs (AMD EPYC, Intel Xeon)."]}